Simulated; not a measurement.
{"formula": "ZrRuGa2", "space_group": "P2_1/m", "property": "relaxed structure and formation energy", "method": {"name": "r²SCAN", "program": "dft", "known_error": "On alloys and other crystals with few anions or none in our tests, it missed measured formation enthalpies by 0.05 eV per atom and volumes by 1.5% on average. Its competing phases and elements may have used any of our builds. Put on one zero, their energies agreed within 0.13 meV per atom in nine of ten, but about one magnetic run in fifty ended in another state."}, "notes": ["A learned potential took the relaxation's first steps, and DFT finished it. No distortion of lower symmetry was looked for, except any that an order of spins or orbitals brings, so the crystal may be unstable against one.", "The hull is built from a list of measured and predicted phases of these elements, in the same method. Most of those were relaxed by a learned potential and then loosely by DFT, which in a few left the potential's cell as it was.", "In our tests the cohesive energies of 22 transition metals missed by 0.4 eV per atom on average, and a compound carries its elements' errors in proportion.", "The states at the Fermi level are averaged over about 0.1 eV.", "The formation energy is relative to ω-Zr (lower in r²SCAN than its usual form), hcp Ru and α-Ga.", "Our list of phases has no other structure of this formula, so none was compared."], "values": {"formation_energy_eV_per_atom": -0.559, "energy_above_hull_meV_per_atom": 65, "cohesive_energy_eV_per_atom": 4.98, "band_gap_eV": 0.0, "states_at_fermi_level_per_eV_per_atom": 0.55, "unenhanced_sommerfeld_coefficient_mJ_per_K2_per_mol_of_atoms": 1.29, "density_g_per_cm3": 8.36, "volume_Å3_per_atom": 16.48, "magnetic_order": "none", "dimensions_of_bonding": 3, "is_polar": false, "nearest_neighbours_Å": {"Ga–Ga": 2.5, "Ru–Ga": 2.55, "Zr–Ru": 2.73}, "neighbours": {"Zr": "5 Ru (2 at 2.73 to 2.77 and 3 at 3.31 to 3.45 Å), 10 Ga at 2.84 to 3.28 Å and 2 Zr at 3.45 Å", "Ru": "6 Ga (2 at 2.55, 2 at 2.57 and 2 at 2.60 Å) and 5 Zr (2 at 2.73 to 2.77 and 3 at 3.31 to 3.45 Å)", "Ga": "3 Ga (1 at 2.50, 1 at 2.66 and 1 at 2.92 Å), 3 Ru (1 at 2.55, 1 at 2.57 and 1 at 2.60 Å) and 5 Zr at 2.84 to 3.28 Å"}, "shortest_distances_of_other_pairs_Å": {"Ru–Ru": 3.63}, "lowest_mixture_of_other_formulas": [{"formula": "ZrRuGa", "space_group": "P-62m", "share_of_atoms": 0.5, "formation_energy_eV_per_atom": -0.709, "structure_is_by_analogy": true}, {"formula": "RuGa2", "space_group": "Fddd", "share_of_atoms": 0.25, "formation_energy_eV_per_atom": -0.439, "structure_is_from": "the Materials Project"}, {"formula": "ZrGa2", "space_group": "Imma", "share_of_atoms": 0.25, "formation_energy_eV_per_atom": -0.642, "structure_is_from": "our own calculations"}], "energy_above_that_mixture_meV_per_atom": 65}, "structure": {"cell": {"a": 4.32, "b": 6.174, "c": 5.244, "beta": 109.56}, "sites": [["Zr", "2e", 0.0612, 0.25, 0.1551], ["Ru", "2e", 0.8555, 0.25, 0.6026], ["Ga", "4f", 0.4076, 0.0474, 0.7382]], "relaxed_in": "r²SCAN", "before_relaxation": {"source": "a calculated one from the Alexandria database", "space_group": "P2_1/m", "cell": {"a": 4.357, "b": 6.226, "c": 5.288, "beta": 109.87}, "sites": [["Zr", "2e", 0.0629, 0.25, 0.1566], ["Ru", "2e", 0.8527, 0.25, 0.6045], ["Ga", "4f", 0.4055, 0.0469, 0.7387]]}}, "notes_on_the_results": {"notes": ["The ZrGa₂ in the mixture lies 26 meV per atom below a measured form, which is in space group Cmmm (COD 1522709).", "No lower state came from starting with parallel or opposed spins."]}, "run_times": {"relaxation_and_ground_state": ["The learned potential PET-MAD, first guess at the structure, which DFT may not use (8 atoms): 15 s on 4 vCPUs (AMD EPYC).", "r²SCAN single point, 8 runs (8 atoms): from 7 s (252 k-points, light settings) to 21 s (252 k-points, spin-polarised, light settings) on 4 vCPUs (AMD EPYC), summing to 98 s.", "r²SCAN single point, 5 runs: from 8 s (8 atoms, 640 k-points) to 30 s (16 atoms, 126 k-points, spin-polarised, light settings) on 16 vCPUs, summing to 81 s.", "r²SCAN relaxation (8 atoms, 280 k-points, 8 steps): 10 s on 16 vCPUs (AMD EPYC).", "r²SCAN single point with band energies (8 atoms, 350 k-points, bands at 491 k-points): 8 s on 16 vCPUs (AMD EPYC).", "Together these used 34 vCPU-minutes."]}}